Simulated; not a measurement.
{"formula": "PbCuAsS3", "space_group": "Pmn2_1", "property": "relaxed structure and ground state", "method": {"name": "r²SCAN+rVV10", "program": "dft", "spin_orbit_shift_from": {"band gap": "r²SCAN+rVV10+SOC", "formation energy": "r²SCAN+rVV10+SOC"}, "in_general": "The crystal is relaxed with density functional theory in a plane-wave PAW code, using r²SCAN+rVV10, with spin. That is r²SCAN, a meta-GGA functional, with the nonlocal rVV10 term for dispersion forces. DFT starts from a learned potential's guess (PET-MAD or PET-OMat) where that lies near the starting structure, and from the starting structure too where the guess goes far. A few collinear magnetic orders are tried wherever a moment survives, and the relaxation keeps the starting symmetry unless such an order lowers it. All this is at 0 K, for perfectly ordered crystals, without zero-point energy, spin–orbit coupling or a Hubbard U."}, "caution": "Some of these results are doubtful; see the notes after them.", "values": {"volume_Å3_per_atom": 22.38, "density_g_per_cm3": 5.46, "formation_energy_eV_per_atom": -0.401, "cohesive_energy_eV_per_atom": 3.65, "band_gap_eV": 1.02, "least_direct_gap_eV": 1.02, "formation_energy_with_spin_orbit_eV_per_atom": -0.362, "band_gap_with_spin_orbit_eV": 0.62, "magnetic_order": "none"}, "structure": {"cell": {"a": 7.597, "b": 8.057, "c": 8.775}, "sites": [["Pb", "2a", 0, 0.0557, 0], ["Pb", "2a", 0, 0.4193, 0.306], ["Cu", "4b", 0.2406, 0.2243, 0.735], ["As", "2a", 0, 0.0022, 0.4682], ["As", "2a", 0, 0.5652, 0.8825], ["S", "2a", 0, 0.2507, 0.5883], ["S", "2a", 0, 0.7204, 0.1028], ["S", "4b", 0.2253, 0.0541, 0.3029], ["S", "4b", 0.2294, 0.3945, 0.9461]], "relaxed_in": "r²SCAN+rVV10", "starting_structure": "a measured one from the Crystallography Open Database", "before_relaxation": {"space_group": "Pmn2_1", "cell": {"a": 7.634, "b": 8.076, "c": 8.737}, "sites": [["Pb", "2a", 0, 0.0537, 0], ["Pb", "2a", 0, 0.421, 0.3134], ["Cu", "4b", 0.2411, 0.2257, 0.7348], ["As", "2a", 0, 0.0041, 0.4646], ["As", "2a", 0, 0.5632, 0.8809], ["S", "2a", 0, 0.2515, 0.5863], ["S", "2a", 0, 0.722, 0.0997], ["S", "4b", 0.2247, 0.0587, 0.3013], ["S", "4b", 0.2294, 0.3958, 0.9507]]}}, "measured": ["Measured at an unlisted temperature: a = 7.634 Å, b = 8.076 Å and c = 8.737 Å (Edenharter et al., Zeitschrift für Kristallographie 131, 397, 1970; COD 9008199). The relaxed volume is 0.3% smaller. In the measured cell, the relaxed fractional coordinates put every atom within 0.07 Å of its measured place."], "notes_on_the_results": {"notes": ["Relaxed PbCuAsS₃: space group Pmn2_1, 24 atoms in the primitive cell, 22.38 Å³ per atom, 5.46 g/cm³", "Neighbours: Pb1 has 7 S (3 at 2.85, 2 at 3.16 and 2 at 3.27 Å) and 2 Cu at 3.26 Å. Pb2 has 6 S (3 at 2.83, 1 at 3.01 and 2 at 3.40 Å) [2 more S at 3.61 Å]. Cu has 4 S at 2.25 to 2.34 Å and 1 Pb at 3.26 Å [CuS₄ tetrahedron, angles 103 to 113°]. As1 and As2 have 3 S at 2.26 to 2.30 Å [AsS₃ trigonal pyramid]. S1 has 2 Cu at 2.25 Å, 1 As at 2.26 Å and 1 Pb at 2.83 Å. S2 has 1 As at 2.30 Å, 2 Cu at 2.33 Å and 2 Pb at 2.85 and 3.01 Å. S3 has 1 As at 2.28 Å, 1 Cu at 2.34 Å (As–S–Cu 94°) and 3 Pb (1 at 2.85, 1 at 3.16 and 1 at 3.40 Å). S4 has 1 As at 2.29 Å, 1 Cu at 2.31 Å (As–S–Cu 101°) and 2 Pb at 2.83 and 3.27 Å. The shortest Pb–As distance is 3.65 Å, Cu–Cu 3.66 Å and Pb–Pb 3.97 Å.", "Formation energy: −0.401 eV per atom, from fcc Pb (space group Fm-3m), fcc Cu (space group Fm-3m), grey As (space group R-3m) and orthorhombic S₈ (space group Fddd).", "Magnetism: no moments survive from a start with parallel spins.", "Band gap (r²SCAN+rVV10): 1.02 eV, direct, at Γ.", "Band gap in r²SCAN+rVV10, with spin–orbit coupling: 0.62 eV, against 1.02 eV without it. The edges weren't searched for, so the gap with it may be narrower. With it the gap is direct, or nearly so.", "In r²SCAN+rVV10 the coupling raises the formation energy by 0.039 eV per atom, to −0.362."], "on_the_method": {"caveats": ["The edges weren't searched for, so the gap with spin–orbit coupling may be narrower. With it the gap is direct, or nearly so."]}}, "run_times": {"this_calculation": ["The learned potential PET-MAD, first guess at the structure, which DFT may not use (24 atoms): 19 s on 4 vCPUs (AMD EPYC).", "r²SCAN+rVV10 single point, 2 runs (24 atoms): 19 s (96 k-points) and 31 s (3×3×3 k-mesh, spin-polarised) on 16 vCPUs (AMD EPYC).", "r²SCAN+rVV10 single point (24 atoms, 3×3×3 k-mesh): 59 s on 4 vCPUs (Intel Xeon).", "r²SCAN+rVV10 relaxation (24 atoms, 3×3×3 k-mesh, 8 steps): 1.8 min on 16 vCPUs (AMD EPYC).", "r²SCAN+rVV10 single point with band energies, 2 runs (24 atoms, 3×3×3 k-mesh): 21 s (bands at 7 k-points) and 33 s (bands at 42 k-points) on 16 vCPUs (AMD EPYC).", "r²SCAN+rVV10 single point with band energies (24 atoms, 3×3×3 k-mesh, bands at 4 k-points): 46 s on 4 vCPUs (AMD EPYC).", "r²SCAN+rVV10+SOC single point with band energies (24 atoms, 3×3×3 k-mesh, bands at 12 k-points): 2.4 min on 16 vCPUs (AMD EPYC).", "Together these used 1.7 vCPU-hours."]}}